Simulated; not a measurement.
{"formula": "GaAlF6", "space_group": "R-3", "property": "dielectric response", "method": {"name": "r²SCAN perturbation theory, at 0 K", "program": "dft", "known_error": "In our tests against measurements, in r²SCAN, electronic permittivities of main-group and closed-shell compounds were typically 4% too high (65 crystals), and static ones under 20 were 4% off (85, mostly measured at room temperature)."}, "notes": ["The indices and the reflectance, at normal incidence, hold well below the gap and above the vibrations, and the polarisability is by Clausius and Mossotti's relation. A single permittivity is a mean over directions, and the single index and the reflectance follow from the mean electronic permittivity. The principal indices are listed lowest first, and the birefringence is their spread.", "Tensors have x along a and y in the plane of a and b, and a Born tensor is that of the atom at its site's listed position, with a row for each direction of the field.", "The listed frequencies are harmonic, at Γ and transverse, with each degenerate set given once. Stability away from Γ wasn't calculated.", "The remaining notes are on the crystal's structure and ground state.", "The gap of a halide in r²SCAN is typically 25 to 35% too narrow, by our tests."], "values": {"static_permittivity": 5.36, "electronic_permittivity": 2.07, "ionic_permittivity": 3.3, "refractive_index": 1.44, "principal_refractive_indices": [1.437, 1.437, 1.441], "birefringence": 0.004, "reflectance_below_the_gap": 0.032, "electronic_polarisability_Å3_per_formula_unit": 5.57, "static_permittivity_tensor": [[5.2, 0, 0], [0, 5.2, 0], [0, 0, 5.69]], "electronic_permittivity_tensor": [[2.06, 0, 0], [0, 2.06, 0], [0, 0, 2.08]], "born_charges_e": [{"site": "Ga", "mean": 3.09, "tensor": [[3.08, -0.13, 0], [0.13, 3.08, 0], [0, 0, 3.12]]}, {"site": "Al", "mean": 3.08, "tensor": [[3.05, 0.26, 0], [-0.26, 3.05, 0], [0, 0, 3.14]]}, {"site": "F", "mean": -1.03, "tensor": [[-1.16, -0.26, 0.4], [-0.22, -0.88, 0.22], [0.39, 0.23, -1.04]]}], "infrared_active_frequencies_cm-1": [214, 234, 268, 282, 464, 465, 610, 617], "permittivity_that_each_adds": [0.28, 0.53, 1.11, 0.38, 0.24, 0.01, 0.29, 0.47], "other_optical_frequencies_cm-1": [138, 218, 339, 359, 451, 681], "highest_polar_longitudinal_frequency_cm-1": 750}, "structure": {"cell": {"a": 4.903, "c": 12.792}, "sites": [["Ga", "3a", 0, 0, 0], ["Al", "3b", 0, 0, 0.5], ["F", "18f", 0.0082, 0.3986, 0.2481]], "relaxed_in": "r²SCAN", "starting_structure": "a calculated one from the Alexandria database"}, "ground_state": {"method": "r²SCAN", "program": "dft", "energy_above_hull_meV_per_atom": 4, "magnetic_order": "none"}, "notes_on_the_results": {"notes": ["Of the 3.30 that the ions add to the mean permittivity, 1.11 comes from the vibration at 268 cm⁻¹ (kinetic energy 52% F and 38% Ga), 0.53 from that at 234 cm⁻¹ (68% F and 32% Ga) and 0.47 from that at 617 cm⁻¹ (76% F and 22% Al). The lowest vibration that adds 0.1 or more is at 214 cm⁻¹ (93% F), and adds 0.28. The polar vibrations' mean frequency, weighted by what each adds and taken over inverse squares, is 291 cm⁻¹.", "The lowest optical vibration's kinetic energy is 100% F, and the highest one's 100% F.", "The structure's symmetry forbids piezoelectricity."]}, "run_times": {"this_property": ["r²SCAN DFPT Γ-point phonons, permittivity and Born charges with their ground state (8 atoms, 100 k-points, further k-points of its own for the field's response): 11 s on 16 vCPUs (AMD EPYC)."]}}